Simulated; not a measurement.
{"formula": "Sr2LaCu2GaO7", "space_group": "Ima2", "property": "spontaneous polarisation and its reversal", "method": {"name": "r²SCAN, by the Berry phase along a path from a relaxed non-polar structure, at 0 K", "program": "The DFT code, with our own scripts for that structure, the path, the branch and the barrier", "known_error": "In our tests on 22 ferroelectric phases, the polarisation at 0 K was typically 28% from the one measured at finite temperature and usually too high, by half or more in all five with barriers under 5 meV per atom. At worst it was 6.6 times the measured one in SrBi₂Ta₂O₉ and 3.5 times in Sn₂P₂S₆, or 1.9 and 2.3 times other published values, which we took up only after seeing those misses. No measurement tests the barrier or the field."}, "notes": ["The polarisation is the change from the reference, a non-polar structure halfway to the reversed crystal, on the one branch that the Berry phase follows over 6 points of a path from there to the crystal, which are interpolated and not relaxed. It is the charge that this route carries, and one that moves other atoms, or turns whole molecules, can give another size or the opposite sign.", "The reference was relaxed with its symmetry held, and is given with its own axes, origin and order of sites.", "The shifts of the crystal's sites run from the reference to the crystal, and are measured from the mean of the O atoms.", "The reference is the top of the path. Another route could be easier.", "The ideal field comes from the path's steepest slope of the energy against the polarisation, with the whole crystal turning over at once. Real crystals switch at far lower fields, by moving the walls between domains, if they don't break down first.", "The remaining notes are on the crystal's structure and ground state.", "r²SCAN can choose the wrong magnetic order, or give one to a crystal that really has none."], "caution": "The crystal's structure or ground state is in some doubt; see the notes after the results.", "values": {"spontaneous_polarisation_μC_per_cm2": 23.4, "switching_barrier_upper_bound_meV_per_atom": 45.8, "polar_well_depth_upper_bound_meV_per_atom": 45.8, "ideal_switching_field_upper_bound_MV_per_cm": 36.3, "its_components_along_the_axes_μC_per_cm2": {"c": -23.4}, "quanta_between_branches_μC_per_cm2": {"c": 24.9}, "shifts_along_the_polarisation_Å": {"Sr": 0.15, "La": 0.13, "Cu": 0.13, "Ga": 0.34, "O1": -0.51, "O2": 0.14, "O3": 0.13, "O4": -0.01}, "reference_band_gap_eV": 0.38, "reference_energy_above_the_crystal_meV_per_atom": 45.8, "reference_structure": {"space_group": "Imma", "cell": {"a": 5.404, "b": 23.305, "c": 5.58}, "sites": [["Sr", "8h", 0, 0.1524, 0.0186], ["La", "4a", 0, 0, 0], ["Cu", "8h", 0, 0.0771, 0.5014], ["Ga", "4e", 0, 0.25, 0.5716], ["O", "4e", 0, 0.25, 0.8978], ["O", "8g", 0.25, 0.0677, 0.25], ["O", "8g", 0.25, 0.57, 0.25], ["O", "8h", 0, 0.1773, 0.4589]]}}, "structure": {"cell": {"a": 23.091, "b": 5.568, "c": 5.45}, "sites": [["Sr", "8c", 0.1532, 0.0179, 0], ["La", "4a", 0, 0, 0.0038], ["Cu", "8c", 0.078, 0.5012, 0.0041], ["Ga", "4b", 0.25, 0.5707, 0.9656], ["O", "4b", 0.25, 0.6263, 0.6219], ["O", "8c", 0.0679, 0.2481, 0.2528], ["O", "8c", 0.071, 0.7502, 0.7547], ["O", "8c", 0.1777, 0.0481, 0.5291]], "relaxed_in": "r²SCAN", "starting_structure": "a calculated one from the Materials Project"}, "ground_state": {"method": "r²SCAN", "program": "dft", "energy_above_hull_meV_per_atom": 0, "magnetic_order": "antiferromagnetic"}, "notes_on_the_results": {"notes": ["The path has a gap at every point that was calculated.", "Another reference, in space group P4/mmm, lies 137 meV per atom above the crystal. Its unrelaxed path's barrier is 137 meV per atom. It gives the same polarisation.", "The remaining notes are on the crystal's structure and ground state.", "Without a U, the gap in r²SCAN of a compound with moments on an open d shell can be several times too narrow."]}, "run_times": {"this_property": ["r²SCAN relaxation, 2 runs (26 atoms, 64 k-points, spin-polarised): 25 s (9 steps) and 37 s (7 steps) on 16 vCPUs (AMD EPYC).", "r²SCAN single point, 2 runs (26 atoms, 147 k-points, spin-polarised): 12 to 30 s each on 16 vCPUs (AMD EPYC).", "r²SCAN single point with band energies, 8 runs (26 atoms, 147 k-points, spin-polarised): from 14 s (bands at 10 k-points) to 96 s (bands at 76 k-points) on 16 vCPUs (AMD EPYC), summing to 4.3 min.", "r²SCAN single point with Berry-phase polarisation, 12 runs (26 atoms, 5×5×5 k-mesh, spin-polarised): 90 s to 3.8 min each on 16 vCPUs (AMD EPYC), summing to 39 min.", "Together these used 12 vCPU-hours."]}}